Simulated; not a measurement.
{"formula": "Pd2HfSn", "space_group": "Pmmn", "property": "Bader charges", "method": {"name": "r²SCAN, with Bader's analysis of the density", "program": "our DFT code", "known_error": "In our tests on over 100 crystals, our DFT code's and VASP's mean charges of an element differed by 0.01 e in the median, and by about 0.3 e at most, in perchlorates, where our DFT code's match a calculation with all the electrons."}, "notes": ["A Bader charge is not an oxidation state: in a salt it's usually smaller, and in an alloy it also counts how the atoms share the space.", "Our own script averages the atoms' charges, and gives any maximum of the density on a bond between two like atoms of a non-metal or metalloid to those atoms.", "Electrons between the atoms, as in an electride, count as an atom's unless the density has a maximum there.", "The values leave out spin–orbit coupling."], "structure": {"origin_choice": 2, "cell": {"a": 4.782, "b": 6.107, "c": 4.831}, "sites": [["Pd", "4e", 0.25, 0.0011, 0.2061], ["Hf", "2a", 0.25, 0.25, 0.7233], ["Sn", "2b", 0.25, 0.75, 0.719]], "relaxed_in": "r²SCAN", "starting_structure": "a calculated one from the Alexandria database"}, "values": {"mean_charges_e": {"Pd": -0.9, "Hf": 1.72, "Sn": 0.08}, "mean_basin_volumes_Å3": {"Pd": 18.9, "Hf": 13.6, "Sn": 19.1}}, "ground_state": {"method": "r²SCAN", "program": "our DFT code", "energy_above_hull_meV_per_atom": 53, "magnetic_order": "none"}, "run_times": {"this_property": ["Our DFT code, r²SCAN single point with Bader charges (8 atoms, 630 k-points): 22 s on 4 vCPUs (AMD EPYC)."]}}